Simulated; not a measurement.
{"material": "amorphous Hf₅₂La₄₀Al₈ oxide", "family": "amorphous high-κ oxides", "design": {"base": "Hf", "second": "La", "second_percent": 40, "third": "Al", "third_percent": 8, "fourth": null, "fourth_percent": 0, "nitrogen": 0}, "nominal_atomic_percent": {"Al": 2.9, "Hf": 18.84, "La": 14.49, "O": 63.77}, "method": "One cell of this glass, which learned potentials quenched from the melt and DFT then relaxed. One cell's values scatter about the glass's. Springs kept the hot anions from pairing. So fast a quench leaves more disorder than a real glass has, and the composition may really crystallise or unmix. VASP then calculated the cells in r²SCAN+rVV10 at one k-point, without spin. A cell counts as relaxed if no force is over 0.15 eV/Å. A learned potential proposes how the ions follow a strain or a field, and directions in which it slides are pinned. That can leave one cell's modulus a fifth too high. The moduli are Voigt's averages, an upper bound. Neighbours are counted within 1.32 times the cation's usual distance to its three nearest anions, and their means are over the cations. The mean bond length averages each kind of bond's median. The formation energy is from the elements' crystals and molecules, whose runs had their own cutoff and k-meshes, with no correction. The electrons' responses are plain r²SCAN's. The spectrum is of independent electrons on a finer mesh, with the empty bands raised by HSE06's shift. Tauc's line is fitted where α is 30,000 to 200,000 per cm, and no gap is given where it ends well below the cells' lowest transitions. The index is at 633 nm, from ε∞ in a finite field, with that spectrum's dispersion.", "check_against_measurements": {"summary": "Against measurements on dense films and bulk glasses of oxides and oxynitrides, this method's mean error, and its root-mean-square error in a change, were: density 1% low and 5% (45 cases); Young's modulus 18% low and 21% (29 cases); index 1% high and 3% (34 cases); dielectric constant κ 3% low and 37% (76 cases); Tauc gap 13% low and 23% (31 cases, and 1 with no value). Over amorphous materials of all sorts, they were 1% high and 2% for 50 bond lengths, and 1% high and 13% for 53 coordination numbers. No formation energy or thermal conductivity was compared.", "properties": {"density": {"bar": "met", "least_change_taken_as_resolved": "12%"}, "Young's modulus": {"bar": "missed, with an error in a change of 21% (23% among films), against a bar of 11% and 64% for predicting no change", "least_change_taken_as_resolved": "26%"}, "refractive index": {"bar": "missed, with an error in a change of 4.1% among films, against a bar of 3.5% and 19% for predicting no change", "least_change_taken_as_resolved": "7%"}, "dielectric constant κ": {"bar": "missed, with an error in a change of 37% (45% among films), against a bar of 15% and 90% for predicting no change", "least_change_taken_as_resolved": "57%"}, "Tauc gap": {"bar": "missed, with an error in a change of 23%, against a bar of 9% and 39% for predicting no change", "least_change_taken_as_resolved": "26%"}, "mean bond length": {"bar": "missed, with an error in a change of 2.7% among films, against a bar of 2% and 22% for predicting no change", "least_change_taken_as_resolved": "4%"}, "mean coordination number": {"bar": "missed, with an error in a change of 13% (15% among films), against a bar of 10% and 69% for predicting no change", "least_change_taken_as_resolved": "17%"}}}, "known_limit": "In the comparison with measurements, five of nine films with much La or Zr had a calculated κ of 1.6 to 1.8 times the measured one, though two of LaLuO₃ had a third too little. So a rise in κ that comes from adding either may not be real.", "atoms_in_the_cell": {"Al": 3, "Hf": 19, "La": 13, "O": 62}, "density_g_per_cm3": 7.766, "youngs_modulus_gpa": 114.598, "mean_coordination": 6.343, "mean_bond_length_angstrom": 2.239, "formation_energy_ev_per_atom": -3.727, "static_dielectric_constant": 18.993, "refractive_index": 2.046, "tauc_gap_ev": 5.572, "bulk_modulus_gpa": 90.486, "shear_modulus_gpa": 44.455, "electronic_dielectric_constant": 4.07, "hse06_gap_between_levels_at_gamma_ev": 5.337, "failures": [], "structure_from_the_learned_potential": {"cubic_cell_side_angstrom": 11.049, "positions_angstrom": {"Al": [[3.093, 0.056, 8.132], [6.255, 10.954, 2.907], [4.174, 6.792, 5.254]], "Hf": [[10.441, 6.314, 9.621], [8.043, 3.092, 9.694], [8.682, 9.58, 5.349], [9.477, 4.187, 1.082], [3.701, 2.351, 3.363], [6.46, 4.356, 4.765], [5.596, 1.492, 6.062], [2.065, 4.763, 0.685], [9.04, 2.02, 3.849], [6.469, 7.993, 3.462], [2.636, 7.622, 2.178], [0.721, 10.554, 3.563], [8.758, 1.501, 6.943], [5.608, 5.728, 10.01], [6.234, 2.316, 1.239], [9.932, 4.635, 6.543], [5.037, 5.353, 2.016], [0.973, 1.779, 6.265], [7.85, 7.787, 0.049]], "La": [[0.908, 4.392, 3.805], [4.179, 2.633, 9.675], [9.944, 7.452, 2.899], [6.558, 10.796, 9.175], [1.062, 7.588, 5.958], [0.206, 2.287, 9.59], [10.66, 9.745, 8.643], [7.328, 6.915, 7.013], [9.419, 11.003, 0.929], [3.319, 4.218, 6.806], [3.828, 9.843, 4.906], [2.673, 7.686, 9.44], [3.682, 10.761, 1.004]], "O": [[10.554, 9.111, 4.751], [9.842, 4.362, 9.999], [4.978, 4.204, 0.261], [6.375, 1.965, 10.255], [2.174, 2.668, 4.816], [10.269, 2.782, 5.434], [8.421, 1.13, 8.947], [7.199, 9.988, 4.013], [6.549, 5.87, 3.393], [5.044, 9.437, 2.753], [2.135, 3.341, 10.378], [9.614, 8.052, 10.038], [8.598, 9.056, 7.234], [2.498, 0.522, 2.968], [5.687, 3.527, 2.86], [8.922, 3.304, 7.787], [7.537, 3.822, 0.628], [0.433, 3.941, 1.462], [9.282, 3.868, 3.077], [0.787, 3.876, 7.151], [2.289, 1.651, 7.868], [2.022, 9.767, 8.37], [9.245, 0.458, 5.226], [2.597, 8.762, 0.548], [3.086, 4.192, 2.524], [4.082, 0.214, 9.627], [3.524, 6.274, 0.823], [4.17, 1.982, 1.36], [7.572, 1.345, 2.605], [2.038, 8.843, 3.699], [5.103, 0.827, 4.031], [5.992, 0.216, 1.169], [0.666, 7.445, 8.336], [1.144, 6.385, 2.351], [0.008, 0.102, 10.364], [9.303, 6.226, 0.727], [9.484, 6.096, 7.826], [1.388, 0.002, 5.461], [8.037, 5.037, 5.781], [4.302, 0.048, 6.815], [4.695, 3.143, 5.087], [3.977, 5.638, 8.87], [9.443, 2.246, 0.179], [5.576, 8.052, 5.277], [5.135, 2.638, 7.587], [1.187, 6.091, 10.502], [4.222, 6.886, 3.341], [7.058, 0.351, 6.866], [6.189, 6.593, 0.796], [7.392, 2.47, 5.302], [7.955, 8.339, 1.983], [10.729, 5.882, 5.081], [6.593, 7.452, 9.393], [8.199, 7.71, 4.654], [3.261, 7.956, 6.31], [7.802, 9.749, 10.684], [10.648, 0.948, 7.545], [6.856, 4.625, 9.043], [2.603, 5.731, 5.244], [10.82, 9.483, 2.102], [10.538, 1.04, 2.939], [5.287, 5.54, 5.961]]}}, "structure_relaxed_by_dft": {"cubic_cell_side_angstrom": 11.026, "positions_angstrom": {"Al": [[3.094, 0.044, 8.085], [6.233, 10.928, 2.894], [4.159, 6.783, 5.26]], "Hf": [[10.413, 6.308, 9.635], [8.011, 3.076, 9.656], [8.594, 9.605, 5.388], [9.445, 4.185, 1.068], [3.683, 2.34, 3.356], [6.449, 4.345, 4.769], [5.628, 1.462, 6.018], [2.078, 4.728, 0.673], [9.044, 2.03, 3.825], [6.444, 7.973, 3.459], [2.631, 7.599, 2.168], [0.68, 10.537, 3.576], [8.762, 1.507, 6.903], [5.575, 5.734, 10.013], [6.219, 2.313, 1.242], [9.919, 4.638, 6.54], [5.03, 5.334, 2.028], [0.98, 1.778, 6.251], [7.817, 7.788, 0.058]], "La": [[0.897, 4.39, 3.781], [4.213, 2.606, 9.635], [9.911, 7.445, 2.946], [6.54, 10.72, 9.07], [1.04, 7.613, 5.968], [0.213, 2.301, 9.572], [10.625, 9.728, 8.647], [7.309, 6.885, 7.026], [9.373, 10.985, 0.924], [3.309, 4.201, 6.794], [3.792, 9.832, 4.874], [2.663, 7.664, 9.406], [3.67, 10.75, 0.988]], "O": [[10.495, 9.121, 4.78], [9.819, 4.354, 9.976], [4.974, 4.187, 0.273], [6.377, 1.934, 10.246], [2.162, 2.669, 4.796], [10.262, 2.792, 5.426], [8.368, 1.115, 8.878], [7.175, 9.977, 3.994], [6.542, 5.857, 3.401], [5.022, 9.41, 2.744], [2.16, 3.299, 10.352], [9.605, 8.063, 10.059], [8.565, 9.038, 7.278], [2.49, 0.514, 2.971], [5.673, 3.515, 2.877], [8.913, 3.301, 7.774], [7.508, 3.823, 0.633], [0.429, 3.919, 1.427], [9.283, 3.884, 3.075], [0.783, 3.851, 7.168], [2.329, 1.66, 7.825], [2.001, 9.743, 8.304], [9.308, 0.462, 5.182], [2.608, 8.739, 0.538], [3.082, 4.182, 2.517], [4.085, 0.167, 9.581], [3.53, 6.254, 0.821], [4.157, 1.984, 1.354], [7.568, 1.345, 2.604], [1.995, 8.815, 3.687], [5.097, 0.828, 4.008], [5.979, 0.213, 1.167], [0.645, 7.425, 8.331], [1.127, 6.372, 2.334], [11.026, 0.124, 10.351], [9.27, 6.214, 0.71], [9.46, 6.088, 7.831], [1.417, 11.023, 5.46], [8.029, 5.015, 5.784], [4.336, 0.029, 6.796], [4.687, 3.113, 5.096], [3.956, 5.609, 8.848], [9.378, 2.246, 0.155], [5.549, 8.054, 5.272], [5.251, 2.587, 7.574], [1.197, 6.061, 10.471], [4.208, 6.868, 3.351], [7.118, 0.253, 6.722], [6.175, 6.589, 0.816], [7.406, 2.456, 5.279], [7.935, 8.334, 1.988], [10.706, 5.891, 5.081], [6.52, 7.48, 9.386], [8.157, 7.721, 4.69], [3.242, 7.949, 6.307], [7.762, 9.739, 10.641], [10.637, 0.954, 7.537], [6.837, 4.646, 9.046], [2.603, 5.714, 5.254], [10.767, 9.465, 2.12], [10.535, 1.065, 2.895], [5.287, 5.536, 5.951]]}}, "run_times": ["melt and quench on the learned potential PET-MAD-S 1.6 (with VASP's single points, to correct its pressure), 6 runs (97 to 102 atoms): 9,410 to 12,057 s each on 4 vCPUs (AMD EPYC).", "r²SCAN+rVV10 relaxation in VASP, 6 runs (97 to 102 atoms): 642 to 1,623 s each on 16 vCPUs (AMD EPYC, Intel Xeon).", "r²SCAN response to a field in VASP, 4 runs (97 to 102 atoms): 1,830 to 4,973 s each on 16 vCPUs (AMD EPYC).", "r²SCAN+rVV10 force constants in VASP, 4 runs (97 to 102 atoms): 1,244 to 1,667 s each on 16 vCPUs (AMD EPYC).", "r²SCAN+rVV10 elastic constants in VASP, 6 runs (97 to 102 atoms): 1,741 to 2,654 s each on 16 vCPUs (AMD EPYC, Intel Xeon).", "HSE06 levels in VASP, 4 runs (97 to 102 atoms): 216 to 763 s each on 16 vCPUs (AMD EPYC).", "r²SCAN optical spectrum in VASP, 4 runs (97 to 102 atoms): 923 to 2,416 s each on 16 vCPUs (AMD EPYC, Intel Xeon)."]}